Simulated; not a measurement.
{"formula": "La2Zn6Ge3", "space_group": "P-62m", "property": "orbital make-up of the electronic states", "method": {"name": "r²SCAN, with Löwdin's projections of the states", "program": "our DFT code", "known_error": "In our tests on 61 crystals, our DFT code and VASP agreed within 0.05 eV on a centre and 1 point on a share nine times in ten, but another choice of orbitals often changes a share by 10 to 60% of itself, and typically moves a centre by 0.1 eV, or by 0.3 for an early metal's d and 0.7 for a metal's p."}, "notes": ["Our DFT code projects the states on free atoms' orbitals, made orthogonal by Löwdin's method, and our own script averages over energy, so counts and shares are approximate.", "A shell's centre is the mean energy of the middle 80% of its filled states, over all its element's atoms, and its marks are the means around their 10% and 90% points. Its count includes its share of the bonds, so a formally empty shell has one too.", "In our tests against measurement (in arXiv:1505.05245 and arXiv:2007.11150), r²SCAN put the d states of Zn and Cd 1.6 to 3.2 eV too high.", "Energies are from the Fermi level, and states are counted down to −12 eV, or −17 for La 5d, Zn 3d, Ge 4s and Ge 4p. A shell may have gaps between its marks, so its centre is a mean and needn't be a level. Weight in a distant band can pull a mark far out, and the centre too.", "Densities of states are of both spins, and are converged to about 5%, except beside narrow peaks and in dips. Those at the Fermi level are averaged over about 0.1 eV, so beside a steep edge they take in its tail.", "The d shell of La is wide enough to take in part of the neighbours' states, so its weight in the filled states and at the Fermi level can be too high.", "The f shell of La is empty in the free atom, so its count is mixed in from other states, and its weight in the filled states and at the Fermi level depends much on the projection."], "caution": "Some of these results are doubtful; see the notes after them.", "structure": {"cell": {"a": 7.673, "c": 4.136}, "sites": [["La", "2c", "1/3", "2/3", 0], ["Zn", "3f", 0.1872, 0, 0], ["Zn", "3g", 0.7109, 0, 0.5], ["Ge", "3g", 0.3769, 0, 0.5]], "relaxed_in": "r²SCAN", "starting_structure": "a measured one from the Crystallography Open Database"}, "values": {"filled_shells": {"La 5d": {"electrons_per_atom": 2.6, "centre_eV": -2.92, "lower_mark_eV": -8.2, "upper_mark_eV": -0.7}, "La 4f": {"electrons_per_atom": 0.2, "centre_eV": -2.02, "lower_mark_eV": -5.7, "upper_mark_eV": -0.5}, "Zn 3d": {"electrons_per_atom": 10.0, "centre_eV": -8.02, "lower_mark_eV": -8.5, "upper_mark_eV": -7.6}, "Ge 4s": {"electrons_per_atom": 1.5, "centre_eV": -9.26, "lower_mark_eV": -10.7, "upper_mark_eV": -4.8}, "Ge 4p": {"electrons_per_atom": 3.6, "centre_eV": -3.24, "lower_mark_eV": -6.6, "upper_mark_eV": -1.4}}, "states_at_the_fermi_level_per_eV_per_atom": 0.098, "mean_states_per_eV_per_atom_in_ranges_from_the_fermi_level": {"−1.5 to 0 eV": 0.25, "−0.3 to 0 eV": 0.065, "0 to 0.3 eV": 0.16, "0 to 1.5 eV": 0.48}, "shares_at_the_fermi_level_percent": {"La 5d": 37, "Ge 4p": 13, "La 4f": 5, "Ge 4s": 2, "Zn 3d": 1, "the rest": 41}, "states_at_the_fermi_level_per_eV_per_atom_of_its_element": {"La 5d": 0.2, "La 4f": 0.029, "Zn 3d": 0.002, "Ge 4s": 0.008, "Ge 4p": 0.046}}, "ground_state": {"method": "r²SCAN", "program": "our DFT code", "energy_above_hull_meV_per_atom": 0, "magnetic_order": "none"}, "notes_on_the_results": {"notes": ["Within 1.5 eV of the Fermi level the density of states, per eV and atom and averaged over about 0.1 eV, is highest (0.83) at the upper end of that range. Within 1.5 eV of the Fermi level it is lowest (0.055) at −0.15 eV.", "The rest of the states lies in shells that aren't named, such as most elements' outer s, or in no orbital, as between the atoms. At the Fermi level it is so large that the named shells are a poor description. Most metals' empty p shells aren't projected on, so their neighbours' counts and shares take in part of that weight."]}, "run_times": {"this_property": ["Our DFT code, r²SCAN single point with density of states (11 atoms, 324 k-points, 1,600-point k-mesh for the density of states): 32 s on 16 vCPUs (AMD EPYC)."]}}